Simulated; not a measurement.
{"formula": "RbPaV2O7", "space_group": "P4/mmm", "property": "relaxed structure and formation energy", "method": {"name": "r²SCAN", "program": "dft", "known_error": "On compounds of Pa to Cm in our tests, with or without rVV10, it missed over 50 measured formation enthalpies by 0.07 to 0.08 eV per atom and 147 volumes by 2.2% on average. Its competing phases and elements may have used any of our builds. Put on one zero, their energies agreed within 0.13 meV per atom in nine of ten, but about one magnetic run in fifty ended in another state."}, "notes": ["A learned potential took the relaxation's first steps, and DFT finished it. No distortion of lower symmetry was looked for, except any that an order of spins or orbitals brings, so the crystal may be unstable against one.", "The values with spin–orbit coupling rest on a further run, with no atom moved and the spins started along c. All the others leave it out. With Pa to Cm we haven't tested the coupling's effect on the formation energy against measurement, and it can differ much between functionals and between programs.", "The hull is built from a list of measured and predicted phases of these elements, in the same method. Most of those were relaxed by a learned potential and then loosely by DFT, which in a few left the potential's cell as it was.", "In our tests the cohesive energies of 22 transition metals missed by 0.4 eV per atom on average, and a compound carries its elements' errors in proportion.", "In our tests the cohesive energies of Th to Cm missed by up to 1 eV per atom.", "A label such as O1 counts that element's sites, in the structure's order.", "The formation energy is relative to bcc Rb, tetragonal Pa, bcc V and O₂ molecules.", "Our list of phases has no other structure of this formula, so none was compared.", "Few compounds of Pa have been made, so a missing competing phase is likelier than usual.", "Protactinium has no stable isotope, so this crystal is radioactive.", "Its gap is called direct or indirect in the zone of the magnetic cell, which is twice as large as the crystal's primitive cell and folds its bands.", "r²SCAN can choose the wrong magnetic order, or give one to a crystal that really has none."], "caution": "Some of these results are doubtful; see the notes after them.", "values": {"formation_energy_eV_per_atom": -2.914, "energy_above_hull_meV_per_atom": 86, "cohesive_energy_eV_per_atom": 6.22, "band_gap_eV": 0.4, "gap_is_direct": false, "least_direct_gap_eV": 0.41, "density_g_per_cm3": 5.99, "volume_Å3_per_atom": 13.36, "magnetic_order": "antiferromagnetic", "kind_of_order_is_decided_in_this_method": true, "net_moment_μB_per_formula_unit": 0.0, "formation_energy_with_spin_orbit_eV_per_atom": -2.92, "band_gap_with_spin_orbit_eV": 0.32, "dimensions_of_bonding": 3, "is_polar": false, "nearest_neighbours_Å": {"V–O": 1.64, "Pa–O": 2.44, "Rb–O": 3.04}, "neighbours": {"Rb": "8 O at 3.04 Å [RbO₈ cube]", "Pa": "12 O (8 at 2.44 and 4 at 2.63 Å) [PaO₁₂ cuboctahedron]", "V": "6 O (1 at 1.64, 4 at 1.95 and 1 at 2.14 Å) [VO₆ octahedron, uneven bonds, angles 73 to 107°]", "O1": "2 V at 2.14 Å (180° apart) and 4 Pa at 2.63 Å", "O2": "1 V at 1.64 Å and 4 Rb at 3.04 Å", "O3": "2 V at 1.95 Å (146° apart) and 2 Pa at 2.44 Å"}, "shortest_distances_of_other_pairs_Å": {"Pa–V": 3.39, "Rb–Rb": 3.72, "Pa–Pa": 3.72, "V–V": 3.72}, "lowest_mixture_of_other_formulas": [{"formula": "Rb2V3O8", "space_group": "P4bm", "share_of_atoms": 0.473, "formation_energy_eV_per_atom": -2.59, "structure_is_from": "the Materials Project"}, {"formula": "PaVO4", "space_group": "P2/c", "share_of_atoms": 0.436, "formation_energy_eV_per_atom": -3.371, "structure_is_from": "our own calculations"}, {"formula": "RbPaO3", "space_group": "Pm-3m", "share_of_atoms": 0.091, "formation_energy_eV_per_atom": -3.357, "structure_is_from": "the Materials Project"}], "energy_above_that_mixture_meV_per_atom": 86}, "structure": {"cell": {"a": 3.724, "c": 10.595}, "sites": [["Rb", "1a", 0, 0, 0], ["Pa", "1b", 0, 0, 0.5], ["V", "2h", 0.5, 0.5, 0.2981], ["O", "1d", 0.5, 0.5, 0.5], ["O", "2h", 0.5, 0.5, 0.1433], ["O", "4i", 0, 0.5, 0.3513]], "relaxed_in": "r²SCAN", "before_relaxation": {"source": "a calculated one from the Alexandria database", "space_group": "P4/mmm", "cell": {"a": 3.784, "c": 10.802}, "sites": [["Rb", "1a", 0, 0, 0], ["Pa", "1b", 0, 0, 0.5], ["V", "2h", 0.5, 0.5, 0.3007], ["O", "1d", 0.5, 0.5, 0.5], ["O", "2h", 0.5, 0.5, 0.1448], ["O", "4i", 0, 0.5, 0.3563]]}}, "notes_on_the_results": {"notes": ["Through its 12 O, Pa shares faces with 4 Pa and 8 V, and corners with 4 Pa. Through its 6 O, V shares faces with 4 Pa, and corners with 5 V (V–O–V 146 to 180°). That count leaves out Rb.", "Spin–orbit coupling changes the gap by at most a third, and on average narrows the direct gaps by under a third of the least one, so the bands are taken not to be inverted by it.", "Without a U, the gap in r²SCAN of a compound with moments on an open d shell can be several times too narrow."]}, "run_times": {"relaxation_and_ground_state": ["The learned potential PET-OMat, first guess at the structure, which DFT may not use (11 atoms): 12 s on 4 vCPUs (AMD EPYC).", "r²SCAN single point, 12 runs: from 16 s (11 atoms, 128 k-points, spin-polarised, light settings) to 49 s (22 atoms, 64 k-points, spin-polarised, light settings) on 4 vCPUs (Intel Xeon), summing to 6.3 min.", "r²SCAN single point, 3 runs (22 atoms, spin-polarised): from 11 s (64 k-points, light settings) to 32 s (147 k-points) on 16 vCPUs (Intel Xeon), summing to 64 s.", "r²SCAN relaxation, 2 runs (spin-polarised): 23 s (22 atoms, 64 k-points, 6 steps) and 24 s (11 atoms, 128 k-points, 8 steps) on 16 vCPUs (Intel Xeon).", "r²SCAN relaxation (11 atoms, 256 k-points, spin-polarised, 4 steps): 57 s on 16 vCPUs (Intel Xeon).", "r²SCAN single point, 2 runs (spin-polarised, light settings): 34 s (11 atoms, 128 k-points) and 40 s (22 atoms, 64 k-points) on 4 vCPUs (Intel Xeon).", "r²SCAN single point (11 atoms, 588 k-points, spin-polarised): 20 s on 16 vCPUs (Intel Xeon).", "r²SCAN single point with band energies, 3 runs (22 atoms, spin-polarised): from 16 s (75 k-points, bands at 8 k-points) to 25 s (147 k-points, bands at 59 k-points) on 16 vCPUs (Intel Xeon), summing to 62 s.", "r²SCAN+SOC single point with band energies, 2 runs (22 atoms, 75 k-points): 29 s (bands at 8 k-points) and 46 s (with a search for the band edges over many further k-points) on 16 vCPUs (Intel Xeon).", "Together these used 2.0 vCPU-hours."]}}